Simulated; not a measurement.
{"material": "amorphous SiO₂/largely crystalline HfO₂ with an oxide layer of 75% Sn and 25% Ca", "family": "dipole layers between amorphous silica and largely crystalline hafnia", "design": {"dopant": "Ca", "codopant": "Sn", "share": 75}, "added_cations_1e14_per_cm2": {"Ca": 1.81, "Sn": 5.44}, "method": "Learned potentials made this structure. NEP89 quenched the two films, and PET-MAD relaxed them, and then, with every mass set to 25 u, melted the middle of the stack at 5000 K, held it at 3200 K for 4.5 ps, cooled it to 1400 K in 9 ps and then to 100 K, and relaxed it. r²SCAN at 500 eV (PAW, Γ point, dipole correction) then relaxed it for up to 12 steps, towards 0.12 eV/Å. Atoms tagged 0 stayed where the potentials put them, and those tagged 2 moved as one body. The undoped stacks' and crystalline oxides' values were calculated beforehand in the DFT code, with the same PAW files. A threshold shift is the vacuum step of a blank, which is the same stack with a layer of HfO₂, less this stack's.", "check_against_measurements": "This method missed its check: for six elements, differences between mean shifts were 0.32 V off, where 0.25 was allowed and predicting no change gives 0.44. That supports a large change's direction, and not its size. The other quantities are unchecked. No measured shift was compared for Ca. No measured shift was compared for Sn.", "limits": "There is no silicon channel, gate metal or fixed charge, and the layer was put at the interface by hand. The potentials have no explicit long-range electrostatics. PET-MAD's energies favour large dipoles more than r²SCAN's do, so it probably exaggerates differences between layers. The slab's free faces can set its gap. The melt's height is fixed by an assumed volume for each oxide, which the added thickness mostly repeats.", "note": "This is one small glass. Its step scatters from glass to glass by 0.6 to 1.2 V, depending on the layer, so only the mean of many is a prediction. A state's shares are as the DFT code divides it among the atoms, and another division would give other shares.", "zero_of_the_shifts": "The blank only adds HfO₂ to HfO₂, which should shift nothing, yet its vacuum step lies 0.26 ± 0.05 V from that of the stack with no layer, for an unknown cause. So the zero of these shifts is unsure by about that much, and those from the blank were mostly more negative than the measured ones. This layer's mean shift is negative from the blank and positive from the stack with no layer, so the calculation doesn't show which way it moves a threshold.", "threshold_shift_of_all_cells_V": {"mean": -0.205, "standard_error": 0.081, "cells": 120, "mean_from_the_stack_with_no_layer": 0.043}, "r2SCAN": {"vacuum_step_hafnia_less_silica_eV": -1.351, "slab_gap_eV": 2.871, "highest_filled_state_shares": {"Si": 0.03, "O": 0.94, "Hf": 0.01, "Ca": 0.01, "Sn": 0.01}, "lowest_empty_state_shares": {"Si": 0.01, "O": 0.54, "Hf": 0.18, "Ca": 0.01, "Sn": 0.26}, "threshold_shift_V": -0.053, "largest_force_left_eV_per_angstrom": 0.118, "dopants": {"Ca": {"effective_coordination_number": 4.4, "oxygen_bond_angstrom": 2.359, "share_of_its_oxygens_on_Si": 0.45, "share_of_its_oxygens_on_Hf": 0.64}, "Sn": {"effective_coordination_number": 5.26, "oxygen_bond_angstrom": 2.056, "share_of_its_oxygens_on_Si": 0.17, "share_of_its_oxygens_on_Hf": 0.8}}, "Si_O_Si_bridges": 44, "oxygens_on_one_Si": 8, "O_O_bonds": 0}, "structure_from_the_learned_potentials": {"cell_angstrom": [10.5, 10.5, 29.0], "elements": "Si O Si O O Si Si O Si O O O O Si O Si O O O O Si O Si O O Si Si Si O O O O Si O O Si O O O Si O O O Si O Si O O O O O O O Si Si O O O O O O O Si Si Si O Si O O Si O O O Hf O O O Hf Hf O Hf O O O O O O O O O O Hf O O O Hf O O O Hf O O O O O Hf O O O Hf O Hf O Hf Hf O Hf O O O O O Hf Hf O Hf Hf O O O Hf O Hf Hf O O Hf O O O Hf O Hf Hf Ca Sn O O O Sn O O Sn O O O Sn O Ca Sn Sn O O O O O", "tags": "0000110001101111111110100001111010101101010011010100110011100000000011001221112122121221222111111121221122212212212212111222111122122112212221111111111111111111111111", "positions_angstrom": [[4.75, 7.036, 8.631], [2.42, 5.132, 5.885], [0.911, 1.338, 6.15], [9.968, 1.146, 5.381], [3.612, 1.043, 16.313], [7.265, 5.606, 9.327], [4.015, 5.354, 6.263], [6.361, 6.863, 8.841], [9.177, 10.267, 5.814], [10.166, 7.476, 9.722], [5.516, 0.779, 11.86], [8.077, 5.046, 7.984], [10.014, 0.78, 15.722], [4.159, 0.675, 10.938], [6.224, 4.724, 10.271], [9.902, 6.16, 10.698], [2.792, 4.341, 10.286], [7.013, 0.808, 15.999], [4.501, 0.786, 9.371], [1.906, 8.785, 9.73], [1.645, 4.867, 9.279], [4.184, 5.686, 7.872], [3.012, 8.327, 10.852], [8.884, 2.545, 8.096], [4.571, 6.675, 5.475], [6.017, 2.934, 6.238], [1.333, 4.062, 6.479], [6.962, 1.362, 11.373], [10.477, 3.615, 14.444], [5.51, 3.107, 14.852], [3.536, 9.782, 11.426], [9.097, 10.41, 7.454], [0.804, 2.83, 13.278], [2.568, 8.235, 5.494], [3.157, 1.865, 11.383], [8.727, 3.839, 7.123], [1.175, 6.587, 15.008], [7.013, 1.202, 9.753], [7.56, 3.459, 6.033], [6.199, 4.588, 14.774], [10.188, 4.301, 6.486], [7.072, 2.881, 11.833], [1.618, 2.688, 5.644], [0.97, 7.788, 8.847], [1.849, 6.4, 8.806], [9.805, 0.825, 11.516], [4.386, 8.223, 7.571], [2.0, 3.755, 12.706], [6.209, 0.022, 7.49], [9.874, 0.777, 9.903], [0.701, 8.116, 7.312], [10.209, 9.089, 5.294], [0.184, 4.869, 9.98], [3.14, 3.5, 11.594], [6.171, 10.5, 5.86], [0.667, 1.459, 7.75], [8.316, 5.957, 10.469], [4.593, 3.925, 12.115], [4.164, 7.474, 10.075], [5.818, 1.536, 5.399], [7.659, 10.104, 5.284], [1.819, 3.884, 8.0], [4.148, 8.184, 5.948], [5.887, 1.155, 8.6], [1.2, 8.951, 6.008], [4.926, 4.071, 5.846], [9.696, 1.158, 8.34], [5.078, 9.391, 5.359], [2.594, 7.529, 12.188], [6.163, 4.216, 11.827], [1.77, 10.483, 6.02], [5.759, 2.565, 7.809], [4.948, 3.534, 17.733], [4.274, 2.464, 23.292], [0.273, 9.468, 21.703], [7.205, 5.851, 18.232], [5.118, 0.716, 18.262], [3.005, 7.646, 18.459], [6.94, 7.714, 22.189], [6.708, 7.744, 20.086], [4.276, 5.963, 23.29], [3.13, 0.715, 23.713], [1.397, 1.825, 17.891], [5.573, 7.713, 23.661], [9.527, 0.701, 19.198], [0.276, 5.966, 21.703], [5.524, 9.467, 21.705], [5.141, 5.732, 15.246], [0.321, 4.214, 23.658], [8.05, 2.464, 21.9], [8.052, 5.965, 21.898], [3.001, 0.576, 18.344], [6.454, 4.201, 20.094], [7.174, 7.814, 16.099], [4.496, 8.552, 14.41], [5.729, 6.018, 19.548], [2.072, 3.966, 16.55], [6.641, 0.757, 20.194], [8.38, 4.215, 23.711], [8.027, 7.771, 17.886], [5.521, 2.466, 21.704], [3.132, 7.716, 23.712], [1.481, 0.602, 20.031], [1.582, 7.708, 20.11], [0.27, 2.464, 21.7], [9.525, 2.464, 23.288], [3.129, 4.215, 23.716], [10.196, 6.268, 12.231], [5.571, 4.214, 23.661], [9.528, 9.464, 23.291], [9.528, 7.727, 19.573], [9.525, 5.964, 23.288], [0.324, 0.716, 23.66], [8.199, 4.202, 17.593], [1.689, 4.215, 22.187], [2.802, 9.466, 21.901], [5.76, 9.556, 19.492], [5.524, 5.964, 21.704], [9.575, 9.152, 17.405], [9.482, 4.312, 19.303], [1.496, 4.149, 19.82], [8.382, 0.717, 23.716], [4.276, 9.465, 23.29], [6.939, 0.715, 22.19], [3.726, 9.41, 19.333], [0.145, 6.023, 19.515], [0.449, 7.7, 16.542], [9.665, 2.738, 17.324], [2.799, 2.466, 21.902], [2.803, 5.964, 21.901], [5.653, 2.399, 19.53], [5.572, 0.716, 23.662], [1.688, 0.714, 22.186], [2.687, 7.55, 14.188], [3.782, 5.715, 19.056], [8.051, 9.465, 21.907], [1.69, 7.715, 22.187], [7.585, 4.562, 15.678], [8.382, 7.712, 23.715], [0.323, 7.716, 23.659], [6.938, 4.215, 22.187], [3.563, 2.304, 19.387], [8.519, 0.566, 17.269], [0.118, 2.42, 19.395], [9.544, 5.917, 14.225], [2.977, 3.984, 18.296], [9.497, 6.4, 17.145], [1.584, 9.206, 17.886], [0.098, 10.157, 12.299], [5.258, 7.578, 15.992], [8.246, 0.608, 11.962], [3.213, 7.569, 16.426], [5.469, 1.942, 16.493], [1.375, 6.413, 17.989], [7.31, 9.654, 18.224], [9.788, 8.334, 14.903], [0.043, 10.013, 14.262], [6.657, 4.976, 13.198], [3.591, 0.247, 14.206], [0.77, 2.515, 16.041], [0.209, 9.454, 19.515], [5.193, 7.699, 18.129], [7.235, 2.479, 18.044], [10.38, 2.249, 12.075], [1.889, 9.317, 14.554], [1.482, 1.592, 14.18]]}, "structure_after_r2SCAN": {"cell_angstrom": [10.5, 10.5, 29.0], "elements": "Si O Si O O Si Si O Si O O O O Si O Si O O O O Si O Si O O Si Si Si O O O O Si O O Si O O O Si O O O Si O Si O O O O O O O Si Si O O O O O O O Si Si Si O Si O O Si O O O Hf O O O Hf Hf O Hf O O O O O O O O O O Hf O O O Hf O O O Hf O O O O O Hf O O O Hf O Hf O Hf Hf O Hf O O O O O Hf Hf O Hf Hf O O O Hf O Hf Hf O O Hf O O O Hf O Hf Hf Ca Sn O O O Sn O O Sn O O O Sn O Ca Sn Sn O O O O O", "tags": "0000110001101111111110100001111010101101010011010100110011100000000011001221112122121221222111111121221122212212212212111222111122122112212221111111111111111111111111", "positions_angstrom": [[4.75, 7.036, 8.631], [2.42, 5.132, 5.885], [0.911, 1.338, 6.15], [9.968, 1.146, 5.381], [3.657, 1.032, 16.079], [7.274, 5.61, 9.307], [4.015, 5.354, 6.263], [6.361, 6.863, 8.841], [9.177, 10.267, 5.814], [10.18, 7.474, 9.734], [5.504, 0.774, 11.848], [8.077, 5.046, 7.984], [9.997, 0.767, 15.527], [4.155, 0.688, 10.908], [6.237, 4.687, 10.196], [9.904, 6.143, 10.682], [2.825, 4.363, 10.241], [7.037, 0.781, 15.764], [4.491, 0.784, 9.347], [1.916, 8.826, 9.665], [1.652, 4.876, 9.265], [4.184, 5.686, 7.872], [3.002, 8.357, 10.792], [8.884, 2.545, 8.096], [4.571, 6.675, 5.475], [6.017, 2.934, 6.238], [1.333, 4.062, 6.479], [6.961, 1.343, 11.371], [10.458, 3.606, 14.312], [5.587, 3.105, 14.655], [3.511, 9.803, 11.404], [9.097, 10.41, 7.454], [0.802, 2.845, 13.149], [2.568, 8.235, 5.494], [3.166, 1.882, 11.356], [8.727, 3.839, 7.123], [1.186, 6.542, 14.849], [7.007, 1.179, 9.754], [7.56, 3.459, 6.033], [6.252, 4.59, 14.623], [10.188, 4.301, 6.486], [7.072, 2.87, 11.8], [1.618, 2.688, 5.644], [0.97, 7.788, 8.847], [1.864, 6.414, 8.813], [9.792, 0.818, 11.473], [4.386, 8.223, 7.571], [1.999, 3.796, 12.627], [6.209, 0.022, 7.49], [9.84, 0.731, 9.875], [0.701, 8.116, 7.312], [10.209, 9.089, 5.294], [0.184, 4.864, 9.945], [3.158, 3.518, 11.546], [6.171, 10.5, 5.86], [0.667, 1.459, 7.75], [8.315, 5.958, 10.457], [4.609, 3.94, 12.063], [4.178, 7.505, 10.064], [5.818, 1.536, 5.399], [7.659, 10.104, 5.284], [1.819, 3.884, 8.0], [4.148, 8.184, 5.948], [5.887, 1.155, 8.6], [1.2, 8.951, 6.008], [4.926, 4.071, 5.846], [9.696, 1.158, 8.34], [5.078, 9.391, 5.359], [2.524, 7.521, 12.068], [6.177, 4.21, 11.749], [1.77, 10.483, 6.02], [5.759, 2.565, 7.809], [4.992, 3.538, 17.494], [4.312, 2.442, 23.032], [0.312, 9.446, 21.443], [7.26, 5.842, 18.005], [5.146, 0.696, 18.026], [3.06, 7.625, 18.233], [6.978, 7.692, 21.929], [6.764, 7.727, 19.824], [4.314, 5.94, 23.03], [3.169, 0.692, 23.453], [1.41, 1.751, 17.641], [5.611, 7.69, 23.401], [9.549, 0.695, 18.996], [0.314, 5.944, 21.443], [5.562, 9.444, 21.445], [5.176, 5.705, 15.108], [0.359, 4.192, 23.398], [8.088, 2.442, 21.64], [8.09, 5.942, 21.638], [3.035, 0.543, 18.095], [6.515, 4.173, 19.825], [7.244, 7.757, 15.861], [4.521, 8.519, 14.196], [5.778, 5.996, 19.305], [2.08, 3.948, 16.348], [6.688, 0.74, 19.933], [8.418, 4.192, 23.451], [8.063, 7.749, 17.671], [5.559, 2.443, 21.444], [3.17, 7.693, 23.452], [1.522, 0.569, 19.778], [1.624, 7.707, 19.856], [0.309, 2.441, 21.44], [9.564, 2.441, 23.028], [3.168, 4.193, 23.456], [10.229, 6.222, 12.204], [5.61, 4.191, 23.4], [9.566, 9.441, 23.031], [9.568, 7.695, 19.357], [9.563, 5.941, 23.028], [0.362, 0.693, 23.4], [8.216, 4.167, 17.421], [1.727, 4.192, 21.927], [2.84, 9.443, 21.641], [5.804, 9.543, 19.247], [5.562, 5.942, 21.444], [9.642, 9.149, 17.245], [9.516, 4.283, 19.104], [1.543, 4.124, 19.571], [8.42, 0.694, 23.455], [4.314, 9.442, 23.03], [6.977, 0.692, 21.93], [3.78, 9.384, 19.09], [0.177, 5.992, 19.271], [0.504, 7.671, 16.359], [9.692, 2.72, 17.135], [2.837, 2.443, 21.642], [2.841, 5.941, 21.641], [5.679, 2.374, 19.289], [5.61, 0.694, 23.402], [1.726, 0.691, 21.926], [2.694, 7.494, 14.052], [3.832, 5.696, 18.832], [8.089, 9.442, 21.647], [1.729, 7.692, 21.927], [7.645, 4.567, 15.503], [8.42, 7.689, 23.455], [0.361, 7.693, 23.399], [6.976, 4.192, 21.927], [3.589, 2.288, 19.13], [8.523, 0.573, 17.052], [0.15, 2.398, 19.168], [9.468, 5.924, 14.165], [3.023, 3.98, 18.058], [9.557, 6.366, 16.963], [1.65, 9.186, 17.638], [0.123, 10.151, 12.204], [5.318, 7.574, 15.764], [8.249, 0.604, 11.975], [3.257, 7.536, 16.213], [5.506, 1.929, 16.263], [1.443, 6.38, 17.777], [7.334, 9.628, 17.957], [9.785, 8.293, 14.761], [0.05, 9.957, 14.14], [6.699, 5.024, 13.066], [3.593, 0.188, 13.999], [0.785, 2.5, 15.853], [0.235, 9.435, 19.252], [5.248, 7.673, 17.885], [7.258, 2.426, 17.803], [10.386, 2.258, 11.951], [1.89, 9.268, 14.445], [1.493, 1.604, 14.036]]}, "run_times": ["melt and quench of 2 cells with the learned potential PET-MAD, 64 runs (166 atoms): 2,030 to 5,473 s each on 4 vCPUs (AMD EPYC, Intel Xeon).", "r²SCAN relaxation, 126 runs (166 atoms): 122 to 878 s each on 16 vCPUs (AMD EPYC, Intel Xeon).", "HSE06 single point, 4 runs (166 atoms): 543 to 712 s each on 16 vCPUs (AMD EPYC, Intel Xeon)."]}